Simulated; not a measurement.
{"formula": "Zr2ZnAl2", "space_group": "C2/m", "property": "Bader charges", "method": {"name": "r²SCAN, with Bader's analysis of the density", "program": "our DFT code", "known_error": "In our tests on over 100 crystals, our DFT code's and VASP's mean charges of an element differed by 0.01 e in the median, and by about 0.3 e at most, in perchlorates, where our DFT code's match a calculation with all the electrons."}, "notes": ["Sites are numbered by element in the order of the structure's list, and are given only where an element's atoms differ by 0.05 e or more.", "A Bader charge is not an oxidation state: in a salt it's usually smaller, and in an alloy it also counts how the atoms share the space.", "Our own script averages the atoms' charges, and gives any maximum of the density on a bond between two like atoms of a non-metal or metalloid to those atoms.", "Electrons between the atoms, as in an electride, count as an atom's unless the density has a maximum there."], "structure": {"cell": {"a": 10.189, "b": 4.096, "c": 9.897, "beta": 116.24}, "sites": [["Zr", "4i", 0.0011, 0, 0.3261], ["Zr", "4i", 0.1823, 0, 0.1024], ["Zn", "4i", 0.2856, 0, 0.6681], ["Al", "4i", 0.356, 0, 0.4353], ["Al", "4i", 0.4676, 0, 0.1127]], "relaxed_in": "r²SCAN", "starting_structure": "a calculated one from the Alexandria database"}, "values": {"mean_charges_e": {"Zr": 1.21, "Zn": -1.81, "Al": -0.31}, "charges_of_unlike_sites_e": {"Zr1": 1.24, "Zr2": 1.19, "Al1": 0.21, "Al2": -0.82}, "mean_basin_volumes_Å3": {"Zr": 17.1, "Zn": 22.6, "Al": 17.9}}, "ground_state": {"method": "r²SCAN", "program": "our DFT code", "energy_above_hull_meV_per_atom": 53, "magnetic_order": "none"}, "run_times": {"this_property": ["Our DFT code, r²SCAN single point with Bader charges (10 atoms, 540 k-points): 18 s on 16 vCPUs (AMD EPYC)."]}}